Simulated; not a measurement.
{"formula": "C9H7Cl2NO", "space_group": "P-1", "property": "orbital make-up of the electronic states", "method": {"name": "r²SCAN+rVV10, with Löwdin's projections of the states", "program": "our DFT code", "known_error": "In our tests on 61 crystals, our DFT code and VASP agreed within 0.05 eV on a centre and 1 point on a share nine times in ten, but another choice of orbitals often changes a share by 10 to 60% of itself, and typically moves a centre by 0.1 eV, or by 0.3 for an early metal's d and 0.7 for a metal's p."}, "notes": ["Our DFT code projects the states on free atoms' orbitals, made orthogonal by Löwdin's method, and our own script averages over energy, so counts and shares are approximate.", "A shell's centre is the mean energy of the middle 80% of its filled states, over all its element's atoms, and its marks are the means around their 10% and 90% points. Its count includes its share of the bonds, so a formally empty shell has one too.", "Energies are from the valence-band top, and states are counted down to −12 eV. A shell may have gaps between its marks, so its centre is a mean and needn't be a level. Weight in a distant band can pull a mark far out, and the centre too.", "The shares of the highest filled and the lowest empty state are means over any states that are degenerate with them. Those within 0.3 eV can differ, since a flatter band nearby can outweigh that state.", "The rest of the states lies in shells that aren't named, such as most elements' outer s, or in no orbital, as between the atoms."], "caution": "Some of these results are doubtful; see the notes after them.", "values": {"filled_shells": {"C 2p": {"electrons_per_atom": 2.6, "centre_eV": -5.47, "lower_mark_eV": -9.7, "upper_mark_eV": -1.6}, "H 1s": {"electrons_per_atom": 0.6, "centre_eV": -6.46, "lower_mark_eV": -10.1, "upper_mark_eV": -3.9}, "O 2p": {"electrons_per_atom": 4.7, "centre_eV": -4.99, "lower_mark_eV": -9.5, "upper_mark_eV": -1.2}, "N 2p": {"electrons_per_atom": 3.3, "centre_eV": -7.08, "lower_mark_eV": -11.2, "upper_mark_eV": -2.9}, "Cl 3p": {"electrons_per_atom": 5.4, "centre_eV": -2.04, "lower_mark_eV": -5.5, "upper_mark_eV": -0.9}}, "shares_within_0.3_eV_of_the_valence_band_top_percent": {"C 2p": 62, "O 2p": 19, "Cl 3p": 15, "N 2p": 3, "the rest": 1}, "shares_within_0.3_eV_of_the_conduction_band_bottom_percent": {"C 2p": 76, "N 2p": 18, "O 2p": 2, "Cl 3p": 1, "the rest": 3}, "shares_of_the_highest_filled_state_percent": {"C 2p": 63, "O 2p": 21, "Cl 3p": 12, "N 2p": 3, "the rest": 1}, "shares_of_the_lowest_empty_state_percent": {"C 2p": 75, "N 2p": 19, "O 2p": 2, "the rest": 3}}, "structure": {"cell": {"a": 7.33, "b": 7.636, "c": 8.085, "alpha": 72.21, "beta": 80.09, "gamma": 83.79}, "sites": [["C", "2i", 0.0608, 0.235, 0.4958], ["C", "2i", 0.0892, 0.5232, 0.7178], ["C", "2i", 0.0797, 0.5105, 0.1786], ["C", "2i", 0.1051, 0.6643, 0.5557], ["C", "2i", 0.1074, 0.9443, 0.2418], ["C", "2i", 0.235, 0.2685, 0.3878], ["C", "2i", 0.2412, 0.4066, 0.2301], ["C", "2i", 0.2726, 0.7145, 0.4437], ["C", "2i", 0.2747, 0.8541, 0.2884], ["H", "2i", 0.0926, 0.6198, 0.0554], ["H", "2i", 0.0972, 0.0532, 0.1205], ["H", "2i", 0.1723, 0.0271, 0.6953], ["H", "2i", 0.3725, 0.4356, 0.145], ["H", "2i", 0.4012, 0.6431, 0.4822], ["H", "2i", 0.4024, 0.8966, 0.2022], ["H", "2i", 0.4841, 0.1626, 0.3486], ["O", "2i", 0.38, 0.1614, 0.4475], ["N", "2i", 0.0509, 0.0999, 0.652], ["Cl", "2i", 0.2841, 0.3893, 0.7858], ["Cl", "2i", 0.3333, 0.8462, 0.8587]], "relaxed_in": "r²SCAN+rVV10", "starting_structure": "a measured one from the Crystallography Open Database"}, "ground_state": {"method": "r²SCAN+rVV10", "program": "our DFT code", "energy_above_hull_meV_per_atom": 233, "magnetic_order": "none"}, "notes_on_the_results": {"notes": ["What a shell has below the lowest energy that is counted, as in the 2s bands of N, O and F, is left out, so its count can be short. That limit may run through a band here, so the marks and centres of H 1s and N 2p may depend on it.", "The remaining notes are on the crystal's structure and ground state.", "In our tests on crystals of molecules, so narrow a gap in r²SCAN+rVV10 was typically 25 to 40% narrower than HSE06's, which may itself be too narrow."]}, "run_times": {"this_property": ["Our DFT code, r²SCAN+rVV10 single point with density of states (40 atoms, 4×4×4 k-mesh, 8×8×8 k-mesh for the density of states): 1.8 min on 16 vCPUs (AMD EPYC)."]}}